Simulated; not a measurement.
{"formula": "AgC2N2H4S", "space_group": "P-1", "property": "orbital make-up of the electronic states", "method": {"name": "r²SCAN+rVV10, with Löwdin's projections of the states", "program": "our DFT code", "known_error": "In our tests on 61 crystals, our DFT code and VASP agreed within 0.05 eV on a centre and 1 point on a share nine times in ten, but another choice of orbitals often changes a share by 10 to 60% of itself, and typically moves a centre by 0.1 eV, or by 0.3 for an early metal's d and 0.7 for a metal's p."}, "notes": ["Our DFT code projects the states on free atoms' orbitals, made orthogonal by Löwdin's method, and our own script averages over energy, so counts and shares are approximate.", "A shell's centre is the mean energy of the middle 80% of its filled states, over all its element's atoms, and its marks are the means around their 10% and 90% points. Its count includes its share of the bonds, so a formally empty shell has one too.", "Energies are from the valence-band top, and states are counted down to −12 eV. A shell may have gaps between its marks, so its centre is a mean and needn't be a level. Weight in a distant band can pull a mark far out, and the centre too.", "The shares of the highest filled and the lowest empty state are means over any states that are degenerate with them. Those within 0.3 eV can differ, since a flatter band nearby can outweigh that state.", "The remaining notes are on the crystal's structure and ground state.", "r²SCAN+rVV10 puts Cu's and Ag's filled d levels too high, so such a compound's gap is typically 0.6 to 1.1 eV too narrow, and can close."], "caution": "Some of these results are doubtful; see the notes after them.", "values": {"filled_shells": {"Ag 4d": {"electrons_per_atom": 9.8, "centre_eV": -2.68, "lower_mark_eV": -4.3, "upper_mark_eV": -1.2}, "C 2p": {"electrons_per_atom": 2.5, "centre_eV": -5.55, "lower_mark_eV": -8.3, "upper_mark_eV": -3.3}, "N 2p": {"electrons_per_atom": 3.9, "centre_eV": -5.3, "lower_mark_eV": -8.5, "upper_mark_eV": -1.5}, "H 1s": {"electrons_per_atom": 0.6, "centre_eV": -6.5, "lower_mark_eV": -10.6, "upper_mark_eV": -3.7}, "S 3p": {"electrons_per_atom": 4.3, "centre_eV": -3.13, "lower_mark_eV": -6.8, "upper_mark_eV": -0.6}}, "shares_within_0.3_eV_of_the_valence_band_top_percent": {"Ag 4d": 37, "S 3p": 30, "N 2p": 24, "C 2p": 2, "H 1s": 1, "the rest": 7}, "shares_within_0.3_eV_of_the_conduction_band_bottom_percent": {"C 2p": 16, "N 2p": 12, "H 1s": 7, "Ag 4d": 4, "S 3p": 2, "the rest": 60}, "shares_of_the_highest_filled_state_percent": {"S 3p": 36, "Ag 4d": 31, "N 2p": 26, "C 2p": 1, "H 1s": 1, "the rest": 5}, "shares_of_the_lowest_empty_state_percent": {"C 2p": 14, "N 2p": 9, "H 1s": 8, "Ag 4d": 4, "S 3p": 2, "the rest": 64}}, "structure": {"cell": {"a": 5.885, "b": 6.172, "c": 7.075, "alpha": 65.88, "beta": 78.5, "gamma": 83.37}, "sites": [["Ag", "2i", 0.0638, 0.2231, 0.1071], ["C", "2i", 0.3815, 0.0128, 0.5626], ["C", "2i", 0.3901, 0.7207, 0.1207], ["N", "2i", 0.2638, 0.7861, 0.6732], ["N", "2i", 0.4197, 0.2763, 0.9702], ["H", "2i", 0.2324, 0.7261, 0.5663], ["H", "2i", 0.2702, 0.1403, 0.4569], ["H", "2i", 0.3692, 0.6609, 0.7639], ["H", "2i", 0.4001, 0.0816, 0.6785], ["S", "2i", 0.1247, 0.7085, 0.2472]], "relaxed_in": "r²SCAN+rVV10", "starting_structure": "a measured one from the Crystallography Open Database"}, "ground_state": {"method": "r²SCAN+rVV10", "program": "our DFT code", "energy_above_hull_meV_per_atom": 173, "magnetic_order": "none"}, "notes_on_the_results": {"notes": ["What a shell has below the lowest energy that is counted, as in the 2s bands of N, O and F, is left out, so its count can be short. That limit may run through a band here, so the marks and centres of H 1s may depend on it.", "The rest of the states lies in shells that aren't named, such as most elements' outer s, or in no orbital, as between the atoms. At the conduction-band bottom it is so large that the named shells are a poor description. Most metals' empty p shells aren't projected on, so their neighbours' counts and shares take in part of that weight.", "The remaining notes are on the crystal's structure and ground state.", "Its volume ends 6% smaller than in the measured structure from which it began.", "The crystal's strongest bonds, judged by their lengths, formed layers before its relaxation, and now form a three-dimensional network."]}, "run_times": {"this_property": ["Our DFT code, r²SCAN+rVV10 single point with density of states (20 atoms, 100 k-points, 900-point k-mesh for the density of states): 48 s on 16 vCPUs (AMD EPYC)."]}}